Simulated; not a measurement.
{"formula": "TaRh2Te6", "space_group": "C2/m", "property": "plasma frequency and Fermi velocity", "method": {"name": "r²SCAN+rVV10", "program": "The DFT code and BoltzTraP2 26.3.1", "known_error": "In our tests on 28 metals, its plasma frequencies missed the measured ones by 13% in the median and were mostly too high, most of all in the magnets Fe and FeSn, at 1.7 and 2.6 times the measured."}, "notes": ["BoltzTraP2 interpolated the bands from 1908 irreducible k-points. The sums over the Fermi surface are at 300 K, without spin–orbit coupling. The plasma frequency is Drude's, unscreened. All electrons are taken to have one mean free path λ, which isn't calculated. Correlations that make electrons heavier are left out."], "values": {"plasma_frequency_eV": 2.98, "rms_fermi_velocity_1e5_m_per_s": 4.61, "resistivity_times_mean_free_path_1e-16_ohm_m2": 27.0, "lowest_plasma_frequency_eV": 2.36, "highest_plasma_frequency_eV": 3.82, "resistivity_times_mean_free_path_along_best_axis_1e-16_ohm_m2": 17.3, "resistivity_times_mean_free_path_along_worst_axis_1e-16_ohm_m2": 40.0}, "structure": {"cell": {"a": 20.283, "b": 3.89, "c": 5.744, "beta": 90.89}, "sites": [["Rh", "4i", 0.3368, 0, 0.4777], ["Ta", "2a", 0, 0, 0], ["Te", "4i", 0.1202, 0, 0.7953], ["Te", "4i", 0.217, 0, 0.2748], ["Te", "4i", 0.4515, 0, 0.7002]], "relaxed_in": "r²SCAN+rVV10", "starting_structure": "a calculated one from the Open Quantum Materials Database"}, "ground_state": {"method": "r²SCAN+rVV10", "program": "dft", "energy_above_hull_meV_per_atom": 79, "magnetic_order": "none"}, "notes_on_the_results": {"notes": ["The plasma frequency is 3.82 eV at 17° from the normal to the bc plane, 2.55 along b and 2.36 at 17° from c, with a root mean square of 2.98. On their own k-mesh, these sums have 0.40 states per eV and atom at the Fermi level.", "The resistivity times λ is 17.3 × 10⁻¹⁶ Ω m² at 16° from the normal to the bc plane, 35.2 along b and 40.0 at 16° from c, with a harmonic mean of 27.0."]}, "run_times": {"this_property": ["r²SCAN+rVV10 single point with band energies, 8 runs (9 atoms, 200 k-points): from 10 s (bands at 95 k-points) to 37 s (bands at 320 k-points) on 16 vCPUs (AMD EPYC), summing to 2.9 min.", "BoltzTraP2, band interpolation and Boltzmann transport, 4 runs (9 atoms): from 2 s (4 bands, 95 irreducible k-points) to 13 s (5 bands, 1,908 irreducible k-points) on 4 vCPUs (Intel Xeon), summing to 20 s.", "Together these used 47 vCPU-minutes."]}}